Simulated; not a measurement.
{"formula": "ErAsTe", "space_group": "Pnma", "property": "electronic permittivity and Born charges", "method": {"name": "HSE06 perturbation theory, with the ions held, on the structure from r²SCAN", "program": "our DFT code", "known_error": "In our tests of HSE06 on 19 crystals without moments, the electronic permittivity was typically 2% from the measured one, and at worst 35% too low, but no tested crystal had 4f in the core."}, "notes": ["The structure's stability wasn't tested in HSE06.", "The values leave out spin–orbit coupling.", "The remaining notes are on the crystal's structure and ground state.", "Er is calculated as trivalent, with its 4f electrons held in the core, so their moment and levels are left out. Its PAW file is pslibrary's, regenerated with an added f projector that was set by agreement with VASP.", "The ground state's values with spin–orbit coupling are our DFT code's without it, plus the changes that VASP finds in r²SCAN, since our DFT code can't add it with our PAW files that hold 4f electrons in the core."], "caution": "Some of these results are doubtful; see the notes after them.", "structure": {"cell": {"a": 7.479, "b": 4.028, "c": 9.842}, "sites": [["Er", "4c", 0.2325, 0.25, 0.1583], ["As", "4c", 0.0969, 0.25, 0.4604], ["Te", "4c", 0.0835, 0.25, 0.851]], "relaxed_in": "r²SCAN", "starting_structure": "a measured one from the Crystallography Open Database"}, "values": {"electronic_permittivity": null, "refractive_index": null, "principal_refractive_indices": null, "birefringence": null, "reflectance_below_the_gap": null, "electronic_polarisability_Å3_per_formula_unit": null, "electronic_permittivity_tensor": null, "born_charges_e": null}, "ground_state": {"method": "r²SCAN", "program": "our DFT code", "energy_above_hull_meV_per_atom": 0, "magnetic_order_without_4f_moments": "none"}, "notes_on_the_results": {"notes": ["The numbers that follow are only as calculated, and are too unsure to count as results. The response to a field didn't converge with the k-points of our usual mesh, and no finer one was run.", "Electronic permittivity ε∞, with the ions held: 15.98 along a, 17.79 along b and 12.90 along c, with a mean of 15.55. Well below the gap and above the vibrations, the mean gives a refractive index of 3.944, and the birefringence is 0.626.", "Born charges in e, as means over directions: Er +3.55 (principal values +3.11, +3.35 and +4.17), As −0.63 (principal values −1.99, −0.01 and +0.10), Te −2.91 (principal values −3.44, −3.34 and −1.96).", "Where the gap without exact exchange is narrow or closed, as it is here, HSE06's electronic permittivity can be far off.", "The remaining notes are on the crystal's structure and ground state.", "Learned potentials relaxed some other structures of this formula and put them higher, and DFT didn't calculate them, so one may still be lower.", "The ground state's band edges weren't searched for again with spin–orbit coupling, so its gap with that may be too wide.", "Without spin–orbit coupling, a narrow gap in r²SCAN of a compound of Sb, Te, Hg or Tl can be too wide as well as too narrow."]}, "run_times": {"this_property": ["Our DFT code, HSE06 single point (12 atoms, 36 k-points): 1.9 min on 16 vCPUs (AMD EPYC).", "Our DFT code, HSE06 DFPT permittivity and Born charges with their ground state (12 atoms, 36 k-points): 26 min on 32 vCPUs (AMD EPYC).", "Together these used 14 vCPU-hours."]}}